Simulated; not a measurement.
{"property": "formation energy and charge levels of a defect in a 2D semiconductor or insulator", "host": "monolayer MoSe₂ (2H)", "formula": "MoSe2", "defect": "H on a site of Se beside a vacancy on a site of Se across the layer", "symbol": "H_Se–v_Se(across)", "series": ["Atoms on a site of Se, beside a vacancy on a site of Se across the layer, in monolayer MoSe₂, with what is put in changing", "Monolayers with H on the site of an anion beside a vacancy on the site of an anion across the layer, with the host changing"], "method": "Plane-wave PAW DFT in our DFT code, on a free-standing monolayer that repeats only in its plane, with no symmetry and no vibrations. r²SCAN+rVV10 made 66 rough relaxations in a cell of 48 sites at one k-point, from different sites, remade bonds, random moves and net spins, and from the lowest neutral shapes among 120 relaxations in a learned potential. The search had no starts from the learned potential PET-MAD. In 3,051 other cases its starts gave a neutral form over 0.1 eV (4% of a typical gap) below the other first starts' in 1.0%, and such a form of another defect in 2.4%. That test covered only neutral states. r²SCAN+rVV10 relaxed the lowest few at each charge in the main cell of 108 sites at Γ, and HSE06, which has no dispersion here, relaxed the lowest few of those, and each charge's shape at the next. r²SCAN+rVV10 also tried HSE06's lowest. rev-vdW-DF2 relaxed only r²SCAN+rVV10's lowest, or failing that HSE06's. Each of these three functionals has its own lattice, which is held. Forces were brought under 0.025 eV/Å. The charges from −2 to +2 were tried. The screened hybrid is a single point on HSE06's structure. It is r²SCAN with a share of exact exchange that follows the sheet's calculated screening, from 6% at short range to 100% at long range. Spin–orbit coupling is only in the values that name it, which are single points with any moment along the normal. Each listed charge's lowest state in the main cell was tested by our DFT code's search for lower electronic states. A charged cell is corrected to a lone defect by our own form of the dielectric-slab correction (after Komsa and others, Phys. Rev. X 4, 031044), with r²SCAN+rVV10's static polarisabilities and the far atoms' potentials.", "lab_check_and_known_error": "This kind missed its lab check for levels, sites and ionisation energies, and passed it for the type of doping. The levels were measured by tunnelling in Mo and W dichalcogenides on substrates, while these sheets are free, and are themselves uncertain by 0.1 to 0.35 eV. With spin–orbit shifts added, HSE06's one-electron levels missed 21 measured depths by 0.30 eV on average (14% of the gap, against a mark of 10%), mostly by being shallower, and ordered 87% of clearly different pairs rightly. Its charge transition levels missed 12 by 0.29 eV (15%), the screened hybrid's by 0.27 (14%), and both ordered only 55% rightly. HSE06 had the measured type of doping in 24 of 26 cases, and the site, shape or spin in 10 of 14, some of them measured on thicker crystals, and two hosts' ionisation energies missed by 3% on average. Before doubtful measurements were set aside those were 25 of 29, 10 of 15 and, for three hosts, 6%. No formation energy was checked against a measurement. In r²SCAN+rVV10, and mostly in Mo and W dichalcogenides, a cell about twice as large moved formation energies and levels by 0.02 eV on average (under 1% of the mean energy or gap), though a shallow carrier's can move by 0.2. In that functional VASP repeated 49 formation energies to 0.02 eV on average (0.7% of their mean size), and 99 levels to under 0.01 eV (0.3% of the gap). In 59 cases from across this kind, a search with three times the starts found an HSE06 state that was over 0.1 eV lower (4% of a typical gap) at 10 of 195 charges, by up to 0.85 eV, though at none in a Mo or W dichalcogenide.", "definitions": "A defect counts as named while its guests stay near their sites and no other atom leaves its own by most of a bond. Other defects of the same atoms, such as swaps, weren't searched in full. Charge transition levels are thermodynamic, between the lowest shapes and spins found at each charge, and include the weakly screened energy of charging a sheet in vacuum. Of the band gaps, only the screened hybrid's and G₀W₀'s have that energy too, so a level just beyond another method's edge (a negative depth) can be inside a free sheet's gap. The screened hybrid's depths can be a few tenths of an eV too large, as its gap is mostly wider than G₀W₀'s and lacks spin–orbit coupling. A substrate or a dielectric would narrow the gap, and make donors and acceptors shallower. A carrier spreads over the cell if its mean weight on the outer half of the atoms is over 60% of that on all. A charge that is only such a carrier isn't counted, and a method that doesn't hold a charge has no value for its levels. A defect that is positive at mid-gap acts as a donor, and one that is negative as an acceptor, while a neutral one may still be a deep trap. There two charges are given where a level lies within 0.1 eV, and a neutral defect's spread carrier counts as given up. The screening length is 2π times the in-plane polarisability. One-electron levels are Kohn–Sham eigenvalues above that method's valence band, aligned by the far atoms with no charge correction. They're among the ten bands on either side of the last filled one, less those that spread over the cell. Without spin or spin–orbit coupling each holds two electrons. HSE06's solid reservoirs have r²SCAN+rVV10's cells, which are scaled to its own minimum unless they hold layers, chains or molecules. In a limit that is rich in one of the host's elements, the monolayer sets the other's, and no further compound is considered. A method in which the monolayer is unstable against its elements has no such limits. Heights count from the bent sheet, and nearest atoms are in Å from the defect's middle, with z along the normal. Moments are Hirshfeld's. A small v is a vacancy.", "notes": ["H_Se–v_Se(across)(-1) has another spin within 0.05 eV in HSE06, so its spin is undecided.", "At the charge +2, r²SCAN+rVV10 didn't hold a further hole at the defect.", "In HSE06 the level to the charge -2 lies well inside the conduction band, and isn't listed."], "host_values": {"lattice_constants_Å": {"HSE06": [3.281], "r²SCAN+rVV10": [3.304], "rev-vdW-DF2": [3.304]}, "bonds_in_HSE06_Å": {"Mo–Se": [2.51]}, "band_gap_eV": {"HSE06": 1.98, "screened hybrid": 2.44, "r²SCAN+rVV10": 1.57, "rev-vdW-DF2": 1.49, "r²SCAN+rVV10 with spin–orbit coupling": 1.46, "G₀W₀ from r²SCAN, on HSE06's structure": 2.18}, "valence_band_from_the_vacuum_eV": {"HSE06": -5.72, "screened hybrid": -5.99, "r²SCAN+rVV10": -5.58, "rev-vdW-DF2": -5.53, "r²SCAN+rVV10 with spin–orbit coupling": -5.48}, "static_screening_length_in_r²SCAN+rVV10_Å": 49.5, "carriers_trapped_by_the_perfect_sheet": {"about": "In the same cells and methods, the sheet with no defect was searched for a pair of holes or of electrons that traps itself, from joined atoms and broken bonds, and in HSE06 for a single carrier, from a few distortions. A positive depth means that they are lower trapped than in the band, and a negative one that the state is metastable. No barrier to trapping was calculated, and none of this was checked against a measurement.", "states": [{"carriers": "an electron", "structure_in_HSE06": "No bond is made or broken. The largest moment is 0.53 μB, on Mo.", "transition": "(0/-1)", "below_the_conduction_band_eV": {"HSE06": -0.29, "screened hybrid": -0.07}}]}, "formation_energy_eV_per_formula_unit": {"HSE06": -2.31, "r²SCAN+rVV10": -2.05, "rev-vdW-DF2": -1.85}}, "formation_energy_when_neutral_eV": {"from H₂ gas and solid Se (P3_121)": {"HSE06": 4.88, "r²SCAN+rVV10": 4.89, "rev-vdW-DF2": 4.66}, "on the two limits": "They are lower bounds, since a guest's own compounds with the host's elements may form first, which can raise them by several eV.", "Mo-rich, with H from H₂ gas": {"HSE06": 2.58, "r²SCAN+rVV10": 2.84, "rev-vdW-DF2": 2.82}, "Se-rich, with H from H₂ gas": {"HSE06": 4.88, "r²SCAN+rVV10": 4.89, "rev-vdW-DF2": 4.66}}, "energy_to_part_it_into_its_two_neutral_defects_eV": {"HSE06": 0.35, "r²SCAN+rVV10": 0.38, "rev-vdW-DF2": 0.34}, "charge_with_the_Fermi_level_at_mid_gap": {"HSE06": "0", "screened hybrid": "0", "r²SCAN+rVV10": "0", "rev-vdW-DF2": "0"}, "charges_stable_within_the_gap": {"HSE06": [1, 0, -1], "screened hybrid": [1, 0, -1]}, "charge_transition_levels": [{"transition": "(+1/0)", "from_the_vacuum_eV": {"HSE06": -5.23, "screened hybrid": -5.21, "r²SCAN+rVV10": -5.23, "rev-vdW-DF2": -5.19, "r²SCAN+rVV10 with spin–orbit coupling": -5.22}, "above_the_valence_band_eV": {"HSE06": 0.5, "screened hybrid": 0.77, "r²SCAN+rVV10": 0.35, "rev-vdW-DF2": 0.35, "r²SCAN+rVV10 with spin–orbit coupling": 0.26}, "below_the_conduction_band_eV": {"HSE06": 1.48, "screened hybrid": 1.67, "r²SCAN+rVV10": 1.22, "rev-vdW-DF2": 1.15, "r²SCAN+rVV10 with spin–orbit coupling": 1.21}}, {"transition": "(0/-1)", "from_the_vacuum_eV": {"HSE06": -4.26, "screened hybrid": -4.28, "r²SCAN+rVV10": -4.34, "rev-vdW-DF2": -4.43, "r²SCAN+rVV10 with spin–orbit coupling": -4.33}, "above_the_valence_band_eV": {"HSE06": 1.46, "screened hybrid": 1.71, "r²SCAN+rVV10": 1.24, "rev-vdW-DF2": 1.11, "r²SCAN+rVV10 with spin–orbit coupling": 1.15}, "below_the_conduction_band_eV": {"HSE06": 0.51, "screened hybrid": 0.73, "r²SCAN+rVV10": 0.33, "rev-vdW-DF2": 0.39, "r²SCAN+rVV10 with spin–orbit coupling": 0.32}}], "agreement_of_the_methods": "HSE06, r²SCAN+rVV10 and rev-vdW-DF2 agree on the sign of the formation energy from the elements, and span 0.23 eV, or 5% of the largest. HSE06, screened hybrid, r²SCAN+rVV10 and rev-vdW-DF2 agree on its charge at mid-gap. From the vacuum, the 4 functionals' (+1/0) levels span 0.04 eV, or 2% of HSE06's gap. From the vacuum, the 4 functionals' (0/-1) levels span 0.17 eV, or 9% of HSE06's gap.", "states": [{"charge": 1, "method": "HSE06", "net_spin_μB": 0, "structure": "One H lies 0.67 Å inwards from a site of Se, with 3 Mo at 1.95 Å. A site of Se is empty, and around it Mo–Mo is 2.93 Å, against 3.28 Å in the perfect sheet. The two sites are 3.30 Å apart, one above the other. Of the host's atoms, these have drawn together: Mo–Mo from 3.28 to 2.93 Å (×3).", "Bader_charges_e": ["H -0.46"], "one_electron_levels_in_the_gap_eV": {"HSE06": ["1.25 (×2): empty, 65% on Mo, 30% on Se, 5% on H", "1.84 (×2): empty, 64% on Mo, 30% on Se, 6% on H"], "r²SCAN+rVV10 with spin–orbit coupling": ["0.71 (×2): empty", "0.75 (×2): empty", "1.30 (×4): empty"]}, "charge_correction_eV": 0.71, "nearest_atoms": ["H 0.00 0.00 0.99", "Mo -1.47 0.85 0.03", "Mo 1.47 0.85 0.03", "Mo 0.00 -1.69 0.03", "Se -1.59 2.72 -1.63", "Se 3.15 0.02 -1.63", "Se 1.59 2.71 -1.63", "Se -3.15 0.02 -1.63", "Se 1.56 -2.74 -1.63", "Se -1.56 -2.74 -1.63", "Se -1.61 2.74 1.66", "Se 3.17 0.02 1.66", "Se 1.60 2.74 1.66", "Se -3.17 0.02 1.66", "Se 1.57 -2.76 1.66", "Se -1.57 -2.76 1.66", "Mo 0.00 3.71 0.01", "Mo 3.21 -1.86 0.01", "Mo -3.21 -1.86 0.01"]}, {"charge": 0, "method": "HSE06", "net_spin_μB": 1, "structure": "One H lies 0.73 Å inwards from a site of Se, with 3 Mo at 1.90 and 1.95 (×2) Å. A site of Se is empty, and around it Mo–Mo is 2.88 (×2) and 3.08 Å, against 3.28 Å in the perfect sheet. The two sites are 3.30 Å apart, one above the other. Of the host's atoms, these have drawn together: Mo–Mo from 3.28 to 2.88 Å (×2).", "largest_moments_μB": ["Mo 0.54", "Mo 0.53", "Mo -0.12", "Mo -0.12"], "Bader_charges_e": ["H -0.47"], "one_electron_levels_in_the_gap_eV": {"HSE06": ["0.40: up, filled, 64% on Mo, 31% on Se, 5% on H", "1.63: up, empty, 69% on Mo, 25% on Se, 5% on H", "1.81: up, empty, 63% on Mo, 31% on Se, 6% on H", "1.59: down, empty, 63% on Mo, 32% on Se, 5% on H", "1.72: down, empty, 67% on Mo, 27% on Se, 5% on H"], "r²SCAN+rVV10 with spin–orbit coupling": ["0.44: filled", "1.05: empty", "1.10: empty", "1.21: empty", "1.25: empty"]}, "nearest_atoms": ["H -0.01 -0.01 0.93", "Mo 1.44 0.83 0.03", "Mo 0.09 -1.72 0.01", "Mo -1.44 0.95 0.02", "Se 1.58 2.72 -1.63", "Se 3.14 0.01 -1.63", "Se -3.14 0.03 -1.62", "Se -1.55 -2.73 -1.63", "Se 3.17 0.01 1.66", "Se -3.15 0.04 1.64", "Se 1.59 2.74 1.66", "Se -1.54 -2.75 1.63", "Se -1.59 2.77 -1.65", "Se 1.61 -2.76 -1.65", "Se 1.61 -2.78 1.67", "Se -1.61 2.79 1.67", "Mo -3.22 -1.86 0.01", "Mo 3.25 -1.87 0.01", "Mo 0.00 3.75 0.01"]}, {"charge": -1, "method": "HSE06", "net_spin_μB": 0, "structure": "One H lies 0.80 Å inwards and 0.07 Å sideways from a site of Se, with 3 Mo at 1.91 Å. A site of Se is empty, and around it Mo–Mo is 2.66 and 3.09 (×2) Å, against 3.28 Å in the perfect sheet. The two sites are 3.30 Å apart, one above the other. Of the host's atoms, these have drawn together: Mo–Mo from 3.28 to 2.66 Å.", "Bader_charges_e": ["H -0.48"], "one_electron_levels_in_the_gap_eV": {"HSE06": ["0.68: filled, 64% on Mo, 30% on Se, 6% on H", "1.96: empty, 63% on Mo, 31% on Se, 6% on H"], "r²SCAN+rVV10 with spin–orbit coupling": ["0.64 (×2): filled", "1.38 (×2): empty"]}, "charge_correction_eV": 0.72, "nearest_atoms": ["H -0.03 0.02 0.86", "Mo 0.25 -1.68 0.03", "Mo 1.58 0.62 0.03", "Mo -1.51 0.86 -0.02", "Se -1.49 -2.68 -1.60", "Se 1.58 2.63 -1.60", "Se -1.49 -2.70 1.61", "Se 1.60 2.64 1.61", "Se -1.62 2.73 1.64", "Se -3.18 0.03 1.64", "Se 1.67 -2.77 -1.66", "Se -1.60 2.75 -1.65", "Se 3.24 -0.06 -1.66", "Se -3.19 0.01 -1.65", "Se 1.68 -2.79 1.70", "Se 3.26 -0.06 1.70", "Mo -0.02 3.72 0.00", "Mo -3.24 -1.84 0.00"], "next_states_found": [{"higher_by_eV": {"HSE06": 0.02}, "net_spin_μB": 2, "structure": "One H lies 0.79 Å inwards from a site of Se, with 3 Mo at 1.93 Å. A site of Se is empty, and around it Mo–Mo is 2.98 Å, against 3.28 Å in the perfect sheet. The two sites are 3.30 Å apart, one above the other."}]}], "run_times": ["r²SCAN+rVV10 single point in our DFT code (48 atoms): 16 s on 4 vCPUs (AMD EPYC).", "r²SCAN+rVV10 rough relaxations of the search, up to eight in turn, in our DFT code, 16 runs (47 atoms): 68 to 1,854 s each on 4 vCPUs (AMD EPYC 9755).", "relaxations with a learned potential, and not DFT (47 atoms): 4 s on one shared H100.", "r²SCAN+rVV10 single point in our DFT code, 6 runs (107 to 108 atoms): 47 to 265 s each on 16 vCPUs (AMD EPYC, AMD EPYC 9755, Intel Xeon 6975P-C, Intel Xeon Platinum 8488C).", "r²SCAN+rVV10 relaxation in our DFT code, 8 runs (107 atoms): 148 to 989 s each on 16 vCPUs (AMD EPYC 9755, Intel Xeon 6975P-C).", "HSE06 single point in our DFT code (108 atoms): 20 s on one H200.", "HSE06 relaxation in our DFT code, 12 runs (107 atoms): 16 to 68 s each on one H100.", "HSE06 search for a lower electronic state in our DFT code, 5 runs (107 atoms): 63 to 117 s each on one H100.", "r²SCAN+rVV10 search for a lower electronic state in our DFT code, 4 runs (107 atoms): 671 to 1,061 s each on 16 vCPUs (AMD EPYC 9755, Intel Xeon 6975P-C).", "screened hybrid single point in our DFT code (108 atoms): 43 s on one H200.", "screened hybrid single point with a search for a lower electronic state in our DFT code, 4 runs (107 atoms): 58 to 172 s each on one H100.", "rev-vdW-DF2 single point in our DFT code (108 atoms): 37 s on 16 vCPUs (AMD EPYC).", "rev-vdW-DF2 relaxation with a search for a lower electronic state in our DFT code, 4 runs (107 atoms): 149 to 745 s each on 16 vCPUs (AMD EPYC 9755).", "r²SCAN+rVV10 spin–orbit single point in our DFT code (108 atoms): 20 s on one H200.", "r²SCAN+rVV10 spin–orbit single point with a search for a lower electronic state in our DFT code, 4 runs (107 atoms): 24 to 55 s each on one H100."]}